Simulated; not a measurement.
{"formula": "HfWAl6", "space_group": "P4/mmm", "property": "relaxed structure and formation energy", "method": {"name": "r²SCAN", "program": "dft", "known_error": "On alloys and other crystals with few anions or none in our tests, it missed measured formation enthalpies by 0.05 eV per atom and volumes by 1.5% on average. Its competing phases and elements may have used any of our builds. Put on one zero, their energies agreed within 0.13 meV per atom in nine of ten, but about one magnetic run in fifty ended in another state."}, "notes": ["A learned potential took the relaxation's first steps, and DFT finished it. No distortion of lower symmetry was looked for, except any that an order of spins or orbitals brings, so the crystal may be unstable against one.", "The values with spin–orbit coupling rest on a further run, with no atom moved. All the others leave it out.", "The hull is built from a list of measured and predicted phases of these elements, in the same method. Most of those were relaxed by a learned potential and then loosely by DFT, which in a few left the potential's cell as it was.", "In our tests the cohesive energies of 22 transition metals missed by 0.4 eV per atom on average, and a compound carries its elements' errors in proportion.", "The states at the Fermi level are averaged over about 0.1 eV.", "A label such as Al1 counts that element's sites, in the structure's order.", "The formation energy is relative to hcp Hf, bcc W and fcc Al.", "Our list of phases has no other structure of this formula, so none was compared."], "values": {"formation_energy_eV_per_atom": -0.297, "energy_above_hull_meV_per_atom": 22, "cohesive_energy_eV_per_atom": 4.78, "band_gap_eV": 0.0, "states_at_fermi_level_per_eV_per_atom": 0.32, "unenhanced_sommerfeld_coefficient_mJ_per_K2_per_mol_of_atoms": 0.75, "density_g_per_cm3": 6.89, "volume_Å3_per_atom": 15.79, "magnetic_order": "none", "formation_energy_with_spin_orbit_eV_per_atom": -0.289, "band_gap_with_spin_orbit_eV": 0.0, "states_at_fermi_level_with_spin_orbit_per_eV_per_atom": 0.3, "dimensions_of_bonding": 3, "is_polar": false, "nearest_neighbours_Å": {"Al–Al": 2.72, "Hf–Al": 2.72, "W–Al": 2.72}, "neighbours": {"Hf": "12 Al (4 at 2.72 and 8 at 2.91 Å) [cuboctahedron]", "W": "12 Al (4 at 2.72 and 8 at 2.84 Å) [cuboctahedron]", "Al1": "4 W at 2.72 Å and 8 Al at 2.84 Å [cuboctahedron]", "Al2": "4 Hf at 2.72 Å and 8 Al at 2.91 Å [cuboctahedron]", "Al3": "8 Al (4 at 2.72, 2 at 2.84 and 2 at 2.91 Å), 2 W at 2.84 Å and 2 Hf at 2.91 Å [cuboctahedron]"}, "shortest_distances_of_other_pairs_Å": {"Hf–Hf": 3.85, "W–W": 3.85}, "lowest_mixture_of_other_formulas": [{"formula": "HfAl3", "space_group": "I4/mmm", "share_of_atoms": 0.5, "formation_energy_eV_per_atom": -0.439, "structure_is_from": "the Materials Project"}, {"formula": "WAl3", "space_group": "C2/m", "share_of_atoms": 0.5, "formation_energy_eV_per_atom": -0.199, "structure_is_by_analogy": true}], "energy_above_that_mixture_meV_per_atom": 22}, "structure": {"cell": {"a": 3.85, "c": 8.523}, "sites": [["Hf", "1a", 0, 0, 0], ["W", "1d", 0.5, 0.5, 0.5], ["Al", "1b", 0, 0, 0.5], ["Al", "1c", 0.5, 0.5, 0], ["Al", "4i", 0, 0.5, 0.2556]], "relaxed_in": "r²SCAN", "before_relaxation": {"source": "a guess, made by putting other elements into a structure that a learned potential had relaxed, and scaling its cell", "space_group": "P4/mmm", "cell": {"a": 3.871, "c": 8.623}, "sites": [["Hf", "1a", 0, 0, 0], ["W", "1d", 0.5, 0.5, 0.5], ["Al", "1b", 0, 0, 0.5], ["Al", "1c", 0.5, 0.5, 0], ["Al", "4i", 0, 0.5, 0.2574]]}}, "notes_on_the_results": {"notes": ["No lower state came from starting with parallel or opposed spins."]}, "run_times": {"relaxation_and_ground_state": ["The learned potential PET-MAD, first guess at the structure, which DFT may not use (8 atoms): 8 s on 4 vCPUs (AMD EPYC).", "r²SCAN single point, 8 runs: from 6 s (8 atoms, 256 k-points, light settings) to 30 s (16 atoms, 128 k-points, spin-polarised, light settings) on 4 vCPUs (AMD EPYC), summing to 1.8 min.", "r²SCAN single point (16 atoms, 128 k-points, spin-polarised, light settings): 10 s on 16 vCPUs (AMD EPYC).", "r²SCAN relaxation (8 atoms, 294 k-points, 6 steps): 16 s on 4 vCPUs (AMD EPYC).", "r²SCAN single point with band energies (8 atoms, 384 k-points, bands at 178 k-points): 14 s on 4 vCPUs (AMD EPYC).", "r²SCAN single point with density of states (8 atoms, 144 k-points, 1,152-point k-mesh for the density of states): 12 s on 4 vCPUs (AMD EPYC).", "r²SCAN+SOC single point with density of states (8 atoms, 144 k-points, 1,152-point k-mesh for the density of states): 12 s on 16 vCPUs (AMD EPYC).", "Together these used 17 vCPU-minutes."]}}